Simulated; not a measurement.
{"formula": "Ca3NpPu2N6", "space_group": "C2/m", "property": "electric field gradients and quadrupole couplings", "method": {"name": "r²SCAN", "program": "dft", "known_error": "In our tests on 74 crystals, none a known magnet or with a U, 83 quadrupole couplings lay typically 10% from the measured ones, but small ones can be far off, and in four salts with nearly degenerate d orbitals Fe's Mössbauer splittings were mostly 1.6 to 3 times too large."}, "notes": ["The gradients are for atoms at rest. Vzz is the tensor's principal value of largest size. A coupling is the size of eQVzz/h, for the isotope's tabulated quadrupole moment Q (Stone, IAEA, INDC(NDS)-0833, 2021). A site's number counts its element's sites in the structure's order.", "Spin–orbit coupling is left out, which can move the gradients at and beside Np and Pu. In our tests it moved some heavy elements' by next to nothing, and Bi's in Bi₂Se₃ by over half.", "The gradients are those of the magnetic state, whose order, uneven filling of the orbitals or slight distortion can give a site a gradient or an asymmetry that the structure's symmetry forbids. Where it makes a site's atoms differ, the largest is given. An NQR line leaves out the hyperfine field of that order, which would split it.", "The remaining notes are on the crystal's structure and ground state.", "A partly filled 5f shell has several states in r²SCAN, and a calculation can end in one that is up to 0.1 eV per atom above the lowest, with another gap and another ranking of the magnetic orders. In our tests, r²SCAN's volumes for metals with moments on uranium, plutonium or americium ran from 6% too small to 15% too large.", "The ground state's moments on neptunium and plutonium are the spins alone, without the orbital moments that spin–orbit coupling brings. The real moments on neptunium and plutonium, and their order, may be quite different, and in many such metals they vanish.", "DFT can miss strong correlation in the 5f bands of neptunium and plutonium, so the real states at the Fermi level may be quite different.", "r²SCAN can give a metal moments that are too large, or that the real one lacks, and can choose the wrong order."], "caution": "Some of these results are doubtful; see the notes after them.", "structure": {"cell": {"a": 6.064, "b": 10.538, "c": 6.008, "beta": 108.94}, "sites": [["Ca", "2a", 0, 0, 0], ["Ca", "4g", 0, 0.333, 0], ["Np", "2d", 0, 0.5, 0.5], ["Pu", "4h", 0, 0.1669, 0.5], ["N", "4i", 0.2593, 0, 0.7173], ["N", "8j", 0.2387, 0.3359, 0.7196]], "relaxed_in": "r²SCAN", "starting_structure": "a calculated one from the Alexandria database"}, "values": {"sites": {"Ca1": {"Vzz_1e21_V_per_m2": 2.05, "asymmetry": 0.89, "isotope": "43Ca", "quadrupole_coupling_size_MHz": 2.03, "highest_NQR_line_MHz": 0.397}, "Ca2": {"Vzz_1e21_V_per_m2": -1.56, "asymmetry": 0.15, "isotope": "43Ca", "quadrupole_coupling_size_MHz": 1.54, "highest_NQR_line_MHz": 0.329}, "Np": {"Vzz_1e21_V_per_m2": null}, "Pu": {"Vzz_1e21_V_per_m2": null}, "N1": {"Vzz_1e21_V_per_m2": 0.16, "asymmetry": 0.78, "Vzz_axis": "at 63° to its shortest bond (to Np)", "isotope": "14N", "quadrupole_coupling_size_MHz": 0.079, "highest_NQR_line_MHz": 0.075}, "N2": {"Vzz_1e21_V_per_m2": 0.79, "asymmetry": 0.41, "Vzz_axis": "at 59° to its shortest bond (to Np)", "isotope": "14N", "quadrupole_coupling_size_MHz": 0.389, "highest_NQR_line_MHz": 0.332}}}, "ground_state": {"method": "r²SCAN", "program": "dft", "energy_above_hull_meV_per_atom": 0, "magnetic_order": "ferromagnetic", "kind_of_order_is_decided_in_this_method": false}, "notes_on_the_results": {"notes": ["In 10²¹ V/m², Vzz comes out as +36.7 (asymmetry 0.36) at Np and +36.9 (asymmetry 0.65) at Pu. That isn't given as a value, since the f shell may be partly filled, and this calculation can't be relied on for which of its orbitals are filled.", "By Löwdin's projections, N1's p orbital along the axis of Vzz holds 1.37 electrons, and the two across it 1.35 each on average; N2's p orbital along the axis of Vzz holds 1.36 electrons, and the two across it 1.37 each on average. These counts move charge from anions to cations, so they compare only between sites with like neighbours, and to about 0.03 electron. In our tests an imbalance of under 0.2 electron followed the gradient poorly.", "At Ca1 and Ca2, a coarser mesh of k-points may change the gradient by up to a quarter, or by 0.04 × 10²¹ V/m² where it is small.", "Where the asymmetry is near 1, Vzz's sign and axis say little.", "The remaining notes are on the crystal's structure and ground state.", "The magnetic order is undecided, since the states that were compared may fill their orbitals differently.", "The ground state's bands, in r²SCAN, touch or overlap only slightly, and that functional can close a real gap.", "Spin–orbit coupling takes the ground state's density of states at the Fermi level from 0.10 to 0.50 per eV per atom."]}, "run_times": {"this_property": ["r²SCAN single point with electric field gradients, 2 runs (12 atoms, spin-polarised): 3.3 min (8×8×8 k-mesh) and 4.8 min (972 k-points) on 16 vCPUs (Intel Xeon).", "r²SCAN single point (12 atoms, 8×8×8 k-mesh, spin-polarised): 3.3 min on 16 vCPUs (Intel Xeon).", "Together these used 3.0 vCPU-hours."]}}